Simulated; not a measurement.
{"series": "Atoms on a site of Pd, in monolayer PdS₂", "what_changes": "what is put in", "about": "These values are gathered from the members' own records, and the series may have further members that aren't given here. A pair of members is compared in the methods that have both. The methods disagree on it if two put it in opposite orders, each by more than any stated margin, and it's otherwise too close to tell if one is within that margin. Signs are counted likewise. A percentage is null where the mean size is within the margin. Agreement between methods doesn't show that they're right.", "quantities": [{"quantity": "the neutral defect's formation energy, with every element from its own phase, in eV", "methods_and_checks": ["Plane-wave DFT, of single defects or pairs in free-standing monolayers, in cells of 72 to 252 sites at Γ, with no spin–orbit coupling. Each charge's lowest shape and spin was searched for, and charged cells are corrected to a lone defect. HSE06, r²SCAN+rVV10 and rev-vdW-DF2 are relaxed on their own lattices. The screened hybrid, whose exact exchange follows the sheet's screening, is a single point on HSE06's structure. X_Y is X on a site of Y, v a vacancy, ad an adatom and i an interstitial. The levels missed their lab check, by about 15% of the gap against 12 that were measured on substrates, and ordered those no better than chance. HSE06's type of doping was right in 24 of 26 cases. No formation energy was checked against a measurement."], "members": [{"member": "v_Pd", "note": "Its reservoir is a metal that HSE06 suits poorly.", "HSE06": 3.37, "r²SCAN+rVV10": 2.57, "rev-vdW-DF2": 2.32}, {"member": "S_Pd", "note": "Its reservoir is a metal that HSE06 suits poorly.", "HSE06": 2.63, "r²SCAN+rVV10": 1.98, "rev-vdW-DF2": 1.71}, {"member": "V_Pd", "note": "Its reservoir is a metal that HSE06 suits poorly.", "HSE06": -0.55, "r²SCAN+rVV10": -0.03, "rev-vdW-DF2": 0.68}, {"member": "Fe_Pd", "note": "Its reservoir is a metal that HSE06 suits poorly.", "HSE06": 0.55, "r²SCAN+rVV10": 0.57, "rev-vdW-DF2": 0.65}, {"member": "Co_Pd", "note": "Its reservoir is a metal that HSE06 suits poorly.", "HSE06": 0.22, "r²SCAN+rVV10": 0.32, "rev-vdW-DF2": 0.5}, {"member": "Ni_Pd", "note": "Its reservoir is a metal that HSE06 suits poorly.", "HSE06": 0.15, "r²SCAN+rVV10": 0.08, "rev-vdW-DF2": 0.07}, {"member": "Cu_Pd", "note": "Its reservoir is a metal that HSE06 suits poorly.", "HSE06": 1.11, "r²SCAN+rVV10": 0.85, "rev-vdW-DF2": 0.88}, {"member": "Nb_Pd", "note": "Its reservoir is a metal that HSE06 suits poorly.", "HSE06": 0.42, "r²SCAN+rVV10": -0.12, "rev-vdW-DF2": 0.06}, {"member": "Mo_Pd", "note": "Its reservoir is a metal that HSE06 suits poorly. At the charge 0, r²SCAN+rVV10 has another shape or spin than HSE06, and rev-vdW-DF2 starts from that.", "HSE06": 1.76, "r²SCAN+rVV10": 1.58, "rev-vdW-DF2": 1.5}, {"member": "Ru_Pd", "note": "Its reservoir is a metal that HSE06 suits poorly.", "HSE06": 1.19, "r²SCAN+rVV10": 1.41, "rev-vdW-DF2": 1.69}, {"member": "Rh_Pd", "note": "Its reservoir is a metal that HSE06 suits poorly.", "HSE06": 0.35, "r²SCAN+rVV10": 0.52, "rev-vdW-DF2": 0.61}, {"member": "Ag_Pd", "note": "Its reservoir is a metal that HSE06 suits poorly.", "HSE06": 1.78, "r²SCAN+rVV10": 1.37, "rev-vdW-DF2": 1.31}, {"member": "Ta_Pd", "note": "Its reservoir is a metal that HSE06 suits poorly.", "HSE06": 0.67, "r²SCAN+rVV10": 0.1, "rev-vdW-DF2": 0.18}, {"member": "Re_Pd", "note": "Its reservoir is a metal that HSE06 suits poorly.", "HSE06": 2.58, "r²SCAN+rVV10": 2.58, "rev-vdW-DF2": 2.84}, {"member": "Os_Pd", "note": "Its reservoir is a metal that HSE06 suits poorly.", "HSE06": 2.45, "r²SCAN+rVV10": 2.43, "rev-vdW-DF2": 2.55}, {"member": "Ir_Pd", "note": "Its reservoir is a metal that HSE06 suits poorly.", "HSE06": 1.11, "r²SCAN+rVV10": 1.07, "rev-vdW-DF2": 1.09}, {"member": "Pt_Pd", "note": "Its reservoir is a metal that HSE06 suits poorly.", "HSE06": -0.15, "r²SCAN+rVV10": -0.12, "rev-vdW-DF2": -0.09}, {"member": "Au_Pd", "note": "Its reservoir is a metal that HSE06 suits poorly.", "HSE06": 1.79, "r²SCAN+rVV10": 1.47, "rev-vdW-DF2": 1.37}], "agreement": {"margin": 0.1, "all methods": {"on_each_member's_sign": {"agree": 13, "disagree": 2, "too_close_to_tell": 3}, "on_each_pair's_order": {"agree": 122, "disagree": 16, "too_close_to_tell": 15}}, "r²SCAN+rVV10 against HSE06": {"on_each_member's_sign": {"agree": 14, "disagree": 1, "too_close_to_tell": 3}, "on_each_pair's_order": {"agree": 130, "disagree": 6, "too_close_to_tell": 17}, "mean_difference": -0.156, "mean_absolute_difference_as_percent_of_the_mean_size": 21.6, "mean_absolute_difference_in_changes_between_members_as_percent_of_their_mean_size": 31.0}, "rev-vdW-DF2 against HSE06": {"on_each_member's_sign": {"agree": 14, "disagree": 1, "too_close_to_tell": 3}, "on_each_pair's_order": {"agree": 124, "disagree": 15, "too_close_to_tell": 14}, "mean_difference": -0.0839, "mean_absolute_difference_as_percent_of_the_mean_size": 31.1, "mean_absolute_difference_in_changes_between_members_as_percent_of_their_mean_size": 46.3}}}, {"quantity": "the (+1/0) level, in eV above the middle of each method's own gap", "methods_and_checks": ["Plane-wave DFT, of single defects or pairs in free-standing monolayers, in cells of 72 to 252 sites at Γ, with no spin–orbit coupling. Each charge's lowest shape and spin was searched for, and charged cells are corrected to a lone defect. HSE06, r²SCAN+rVV10 and rev-vdW-DF2 are relaxed on their own lattices. The screened hybrid, whose exact exchange follows the sheet's screening, is a single point on HSE06's structure. X_Y is X on a site of Y, v a vacancy, ad an adatom and i an interstitial. The levels missed their lab check, by about 15% of the gap against 12 that were measured on substrates, and ordered those no better than chance. HSE06's type of doping was right in 24 of 26 cases. No formation energy was checked against a measurement."], "members": [{"member": "v_Pd", "note": "HSE06's gap is 2.19 eV. At the charge +1, r²SCAN+rVV10 has another shape or spin than HSE06, and rev-vdW-DF2 starts from that.", "HSE06": -1.14, "screened hybrid": -1.08, "r²SCAN+rVV10": -1.04, "rev-vdW-DF2": -1.04}, {"member": "S_Pd", "note": "HSE06's gap is 2.19 eV.", "HSE06": -1.17, "screened hybrid": -1.09, "r²SCAN+rVV10": -1.04, "rev-vdW-DF2": -1.01}, {"member": "V_Pd", "note": "HSE06's gap is 2.19 eV.", "HSE06": -1.07, "screened hybrid": -0.89, "r²SCAN+rVV10": -0.75, "rev-vdW-DF2": -0.57}, {"member": "Fe_Pd", "note": "HSE06's gap is 2.19 eV.", "HSE06": -1.02, "screened hybrid": -1.04, "r²SCAN+rVV10": -0.98, "rev-vdW-DF2": -0.87}, {"member": "Co_Pd", "note": "HSE06's gap is 2.19 eV.", "HSE06": -1.35, "screened hybrid": -1.31, "rev-vdW-DF2": -1.01}, {"member": "Ni_Pd", "note": "No such level was found in or near the gap."}, {"member": "Cu_Pd", "note": "HSE06's gap is 2.19 eV.", "HSE06": -1.1, "screened hybrid": -0.94, "r²SCAN+rVV10": -0.84, "rev-vdW-DF2": -0.75}, {"member": "Nb_Pd", "note": "HSE06's gap is 2.19 eV.", "HSE06": -0.63, "screened hybrid": -0.6, "r²SCAN+rVV10": -0.59, "rev-vdW-DF2": -0.53}, {"member": "Mo_Pd", "note": "HSE06's gap is 2.19 eV. At the charge +1, r²SCAN+rVV10 has another shape or spin than HSE06, and rev-vdW-DF2 starts from that. At the charge 0, r²SCAN+rVV10 has another shape or spin than HSE06, and rev-vdW-DF2 starts from that.", "HSE06": -1.05, "screened hybrid": -0.96, "r²SCAN+rVV10": -0.74, "rev-vdW-DF2": -0.81}, {"member": "Ru_Pd", "note": "HSE06's gap is 2.19 eV.", "HSE06": -1.27, "screened hybrid": -1.14, "r²SCAN+rVV10": -1.07, "rev-vdW-DF2": -0.97}, {"member": "Rh_Pd", "note": "HSE06's gap is 2.19 eV. At the charge +1 the carrier is lower when spread over the cell in HSE06, where a higher state that holds it is counted.", "HSE06": -1.51, "screened hybrid": -1.31, "r²SCAN+rVV10": -1.15, "rev-vdW-DF2": -1.0}, {"member": "Ag_Pd", "note": "HSE06's gap is 2.19 eV.", "HSE06": -0.91, "screened hybrid": -0.82, "r²SCAN+rVV10": -0.76, "rev-vdW-DF2": -0.69}, {"member": "Ta_Pd", "note": "HSE06's gap is 2.19 eV.", "HSE06": -0.34, "screened hybrid": -0.36, "r²SCAN+rVV10": -0.41, "rev-vdW-DF2": -0.42}, {"member": "Re_Pd", "note": "HSE06's gap is 2.19 eV. At the charge +1, r²SCAN+rVV10 has another shape or spin than HSE06, and rev-vdW-DF2 starts from that. At the charge +1 the same atoms were 0.2 eV lower as another defect, in HSE06, which isn't counted.", "HSE06": -0.93, "screened hybrid": -0.83, "r²SCAN+rVV10": -0.77, "rev-vdW-DF2": -0.47}, {"member": "Os_Pd", "note": "HSE06's gap is 2.19 eV.", "HSE06": -0.96, "screened hybrid": -0.83, "r²SCAN+rVV10": -0.79, "rev-vdW-DF2": -0.66}, {"member": "Ir_Pd", "note": "HSE06's gap is 2.19 eV.", "HSE06": -1.21, "screened hybrid": -1.12, "r²SCAN+rVV10": -1.05, "rev-vdW-DF2": -0.95}, {"member": "Pt_Pd", "note": "No such level was found in or near the gap."}, {"member": "Au_Pd", "note": "HSE06's gap is 2.19 eV.", "HSE06": -0.27, "screened hybrid": -0.24, "r²SCAN+rVV10": -0.26, "rev-vdW-DF2": -0.26}], "agreement": {"margin": 0.1, "all methods": {"on_each_member's_sign": {"agree": 16, "disagree": 0}, "on_each_pair's_order": {"agree": 72, "disagree": 1, "too_close_to_tell": 47}}, "screened hybrid against HSE06": {"on_each_member's_sign": {"agree": 16, "disagree": 0}, "on_each_pair's_order": {"agree": 87, "disagree": 0, "too_close_to_tell": 33}, "mean_difference": 0.0856, "mean_absolute_difference_as_percent_of_the_mean_size": 9.1, "mean_absolute_difference_in_changes_between_members_as_percent_of_their_mean_size": 20.5}, "rev-vdW-DF2 against HSE06": {"on_each_member's_sign": {"agree": 16, "disagree": 0}, "on_each_pair's_order": {"agree": 77, "disagree": 1, "too_close_to_tell": 42}, "mean_difference": 0.245, "mean_absolute_difference_as_percent_of_the_mean_size": 25.6, "mean_absolute_difference_in_changes_between_members_as_percent_of_their_mean_size": 53.5}, "r²SCAN+rVV10 against HSE06": {"on_each_member's_sign": {"agree": 15, "disagree": 0}, "on_each_pair's_order": {"agree": 67, "disagree": 0, "too_close_to_tell": 38}, "mean_difference": 0.156, "mean_absolute_difference_as_percent_of_the_mean_size": 17.0, "mean_absolute_difference_in_changes_between_members_as_percent_of_their_mean_size": 39.1}}}, {"quantity": "the (0/-1) level, in eV above the middle of each method's own gap", "methods_and_checks": ["Plane-wave DFT, of single defects or pairs in free-standing monolayers, in cells of 72 to 252 sites at Γ, with no spin–orbit coupling. Each charge's lowest shape and spin was searched for, and charged cells are corrected to a lone defect. HSE06, r²SCAN+rVV10 and rev-vdW-DF2 are relaxed on their own lattices. The screened hybrid, whose exact exchange follows the sheet's screening, is a single point on HSE06's structure. X_Y is X on a site of Y, v a vacancy, ad an adatom and i an interstitial. The levels missed their lab check, by about 15% of the gap against 12 that were measured on substrates, and ordered those no better than chance. HSE06's type of doping was right in 24 of 26 cases. No formation energy was checked against a measurement."], "members": [{"member": "v_Pd", "note": "HSE06's gap is 2.19 eV.", "HSE06": 0.13, "screened hybrid": 0.15, "r²SCAN+rVV10": 0.11, "rev-vdW-DF2": 0.14}, {"member": "S_Pd", "note": "HSE06's gap is 2.19 eV. At the charge -1, r²SCAN+rVV10 has another shape or spin than HSE06, and rev-vdW-DF2 starts from that.", "HSE06": 1.41, "screened hybrid": 1.38, "r²SCAN+rVV10": 1.21, "rev-vdW-DF2": 1.26}, {"member": "V_Pd", "note": "HSE06's gap is 2.19 eV.", "HSE06": 1.29, "screened hybrid": 1.03, "r²SCAN+rVV10": 0.71, "rev-vdW-DF2": 0.43}, {"member": "Fe_Pd", "note": "HSE06's gap is 2.19 eV. At the charge -1, r²SCAN+rVV10 has another shape or spin than HSE06, and rev-vdW-DF2 starts from that.", "HSE06": 1.37, "screened hybrid": 1.37, "r²SCAN+rVV10": 1.11, "rev-vdW-DF2": 0.77}, {"member": "Co_Pd", "note": "HSE06's gap is 2.19 eV.", "HSE06": 1.3, "screened hybrid": 1.27, "r²SCAN+rVV10": 1.12}, {"member": "Ni_Pd", "note": "HSE06's gap is 2.19 eV.", "HSE06": 1.2, "screened hybrid": 1.27, "r²SCAN+rVV10": 1.11, "rev-vdW-DF2": 1.05}, {"member": "Cu_Pd", "note": "HSE06's gap is 2.19 eV.", "HSE06": 0.97, "screened hybrid": 1.0, "r²SCAN+rVV10": 0.86, "rev-vdW-DF2": 0.75}, {"member": "Nb_Pd", "note": "HSE06's gap is 2.19 eV.", "HSE06": 0.92, "screened hybrid": 0.78, "r²SCAN+rVV10": 0.64, "rev-vdW-DF2": 0.5}, {"member": "Mo_Pd", "note": "HSE06's gap is 2.19 eV. At the charge 0, r²SCAN+rVV10 has another shape or spin than HSE06, and rev-vdW-DF2 starts from that. At the charge -1, r²SCAN+rVV10 has another shape or spin than HSE06, and rev-vdW-DF2 starts from that.", "HSE06": 1.2, "screened hybrid": 1.12, "r²SCAN+rVV10": 0.63, "rev-vdW-DF2": 0.68}, {"member": "Ru_Pd", "note": "HSE06's gap is 2.19 eV.", "HSE06": 0.77, "screened hybrid": 0.7, "r²SCAN+rVV10": 0.56, "rev-vdW-DF2": 0.42}, {"member": "Rh_Pd", "note": "HSE06's gap is 2.19 eV.", "HSE06": 0.59, "screened hybrid": 0.53, "r²SCAN+rVV10": 0.43, "rev-vdW-DF2": 0.32}, {"member": "Ag_Pd", "note": "HSE06's gap is 2.19 eV.", "HSE06": 0.66, "screened hybrid": 0.72, "r²SCAN+rVV10": 0.68, "rev-vdW-DF2": 0.65}, {"member": "Ta_Pd", "note": "HSE06's gap is 2.19 eV. At the charge -1 the same atoms were 0.5 eV lower as another defect, in r²SCAN+rVV10's rough search, though against the neutral state the counted one then gained most of that in the main cell.", "HSE06": 0.79, "screened hybrid": 0.68, "r²SCAN+rVV10": 0.5, "rev-vdW-DF2": 0.42}, {"member": "Re_Pd", "note": "HSE06's gap is 2.19 eV. At the charge -1, r²SCAN+rVV10 has another shape or spin than HSE06, and rev-vdW-DF2 starts from that.", "HSE06": 1.26, "screened hybrid": 1.13, "r²SCAN+rVV10": 0.48, "rev-vdW-DF2": 0.03}, {"member": "Os_Pd", "note": "HSE06's gap is 2.19 eV.", "HSE06": 0.87, "screened hybrid": 0.79, "r²SCAN+rVV10": 0.63, "rev-vdW-DF2": 0.48}, {"member": "Ir_Pd", "note": "HSE06's gap is 2.19 eV.", "HSE06": 0.55, "screened hybrid": 0.54, "r²SCAN+rVV10": 0.43, "rev-vdW-DF2": 0.33}, {"member": "Pt_Pd", "note": "No such level was found in or near the gap."}, {"member": "Au_Pd", "note": "HSE06's gap is 2.19 eV.", "HSE06": 1.12, "screened hybrid": 1.13, "r²SCAN+rVV10": 1.05, "rev-vdW-DF2": 0.97}], "agreement": {"margin": 0.1, "all methods": {"on_each_member's_sign": {"agree": 16, "disagree": 0, "too_close_to_tell": 1}, "on_each_pair's_order": {"agree": 72, "disagree": 20, "too_close_to_tell": 44}}, "screened hybrid against HSE06": {"on_each_member's_sign": {"agree": 17, "disagree": 0}, "on_each_pair's_order": {"agree": 103, "disagree": 0, "too_close_to_tell": 33}, "mean_difference": -0.0476, "mean_absolute_difference_as_percent_of_the_mean_size": 7.3, "mean_absolute_difference_in_changes_between_members_as_percent_of_their_mean_size": 23.3}, "r²SCAN+rVV10 against HSE06": {"on_each_member's_sign": {"agree": 17, "disagree": 0}, "on_each_pair's_order": {"agree": 82, "disagree": 10, "too_close_to_tell": 44}, "mean_difference": -0.244, "mean_absolute_difference_as_percent_of_the_mean_size": 25.5, "mean_absolute_difference_in_changes_between_members_as_percent_of_their_mean_size": 56.9}, "rev-vdW-DF2 against HSE06": {"on_each_member's_sign": {"agree": 15, "disagree": 0, "too_close_to_tell": 1}, "on_each_pair's_order": {"agree": 67, "disagree": 19, "too_close_to_tell": 34}, "mean_difference": -0.369, "mean_absolute_difference_as_percent_of_the_mean_size": 39.2, "mean_absolute_difference_in_changes_between_members_as_percent_of_their_mean_size": 84.4}}}]}